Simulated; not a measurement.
{"formula": "ScCo3B", "space_group": "Pm-3m", "property": "relaxed structure and formation energy", "method": {"name": "r²SCAN", "program": "dft", "known_error": "On magnetic metals in our tests, it missed measured formation enthalpies by 0.08 eV per atom and volumes by 2% on average. Its competing phases and elements may have used any of our builds. Put on one zero, their energies agreed within 0.13 meV per atom in nine of ten, but about one magnetic run in fifty ended in another state."}, "notes": ["A learned potential took the relaxation's first steps, and DFT finished it. No distortion of lower symmetry was looked for, except any that an order of spins or orbitals brings, so the crystal may be unstable against one.", "The hull is built from a list of measured and predicted phases of these elements, in the same method. Most of those were relaxed by a learned potential and then loosely by DFT, which in a few left the potential's cell as it was.", "In our tests the cohesive energies of 22 transition metals missed by 0.4 eV per atom on average, and a compound carries its elements' errors in proportion.", "The states at the Fermi level are averaged over about 0.1 eV.", "The formation energy is relative to hcp Sc (ferromagnetic in r²SCAN, unlike the real metal; the moments lower that metal by about 40 meV per Sc atom), ferromagnetic fcc Co (lower in r²SCAN than its usual form) and α-rhombohedral B.", "Our list of phases has no other structure of this formula, so none was compared.", "r²SCAN puts the magnetic metals Cr, Fe and Co too low in energy beside many of their compounds, so one that has been made can seem unstable, most of all where that element is among its competing phases. In our tests, the formation energies of CoSb, Co₂P, Zr₂Co, HfCo₂, FeGe, FeSi and Cr₃Si lay about 0.1 to 0.2 eV per atom above measured ones, but those of Pt's alloys with Cr or Fe (CrPt₃, FePt, FePt₃ and Fe₃Pt) lay about as far below.", "r²SCAN can give a metal moments that are too large, or that the real one lacks, and can choose the wrong order."], "caution": "Some of these results are doubtful; see the notes after them.", "values": {"formation_energy_eV_per_atom": -0.266, "energy_above_hull_meV_per_atom": 97, "cohesive_energy_eV_per_atom": 5.15, "band_gap_eV": 0.0, "states_at_fermi_level_per_eV_per_atom": 0.31, "unenhanced_sommerfeld_coefficient_mJ_per_K2_per_mol_of_atoms": 0.73, "density_g_per_cm3": 6.77, "volume_Å3_per_atom": 11.4, "magnetic_order": "ferrimagnetic", "kind_of_order_is_decided_in_this_method": false, "net_moment_μB_per_formula_unit": 0.33, "dimensions_of_bonding": 3, "is_polar": false, "nearest_neighbours_Å": {"Co–B": 1.92, "Sc–Co": 2.72}, "neighbours": {"Sc": "12 Co at 2.72 Å [cuboctahedron]", "Co": "2 B at 1.92 Å (180° apart), 4 Sc at 2.72 Å and 8 Co at 2.72 Å", "B": "6 Co at 1.92 Å [BCo₆ octahedron]"}, "shortest_distances_of_other_pairs_Å": {"Sc–Sc": 3.85}, "lowest_mixture_of_other_formulas": [{"formula": "ScCo2B2", "space_group": "I4/mmm", "share_of_atoms": 0.5, "formation_energy_eV_per_atom": -0.562, "structure_is_by_analogy": true}, {"formula": "ScCo2", "space_group": "Fd-3m", "share_of_atoms": 0.3, "formation_energy_eV_per_atom": -0.275, "structure_is_from": "the Materials Project"}, {"formula": "Co", "share_of_atoms": 0.2}], "energy_above_that_mixture_meV_per_atom": 97}, "structure": {"cell": {"a": 3.849}, "sites": [["Sc", "1a", 0, 0, 0], ["Co", "3c", 0, 0.5, 0.5], ["B", "1b", 0.5, 0.5, 0.5]], "relaxed_in": "r²SCAN", "before_relaxation": {"source": "a calculated one from the Alexandria database", "space_group": "Pm-3m", "cell": {"a": 3.858}, "sites": [["Sc", "1a", 0, 0, 0], ["Co", "3c", 0, 0.5, 0.5], ["B", "1b", 0.5, 0.5, 0.5]]}}, "notes_on_the_results": {"notes": ["The relaxed crystal is itself among the listed phases, one built by analogy with a form of ScRh₃B.", "The magnetic order is undecided, since the lowest states are too close to rank with confidence.", "In its magnetic order, a distortion strains the crystal by up to 0.8%, which is averaged out in the structure that is given."]}, "run_times": {"relaxation_and_ground_state": ["The learned potential PET-OMat, first guess at the structure, which DFT may not use (5 atoms): 11 s on 4 vCPUs (Intel Xeon).", "r²SCAN single point, 13 runs: from 7 s (5 atoms, 256 k-points, spin-polarised) to 65 s (10 atoms, 432 k-points, spin-polarised, light settings) on 4 vCPUs (Intel Xeon), summing to 5.1 min.", "r²SCAN single point (10 atoms, 1,024 k-points, spin-polarised): 23 s on 16 vCPUs (Intel Xeon).", "r²SCAN relaxation, 2 runs (5 atoms, 686 k-points, spin-polarised, 5 steps): 12 to 14 s each on 4 vCPUs (Intel Xeon).", "r²SCAN relaxation (10 atoms, 384 k-points, spin-polarised, 8 steps): 33 s on 16 vCPUs (Intel Xeon).", "r²SCAN single point with band energies (10 atoms, 1,024 k-points, bands at 175 k-points, spin-polarised): 28 s on 16 vCPUs (Intel Xeon).", "Together these used 45 vCPU-minutes."]}}